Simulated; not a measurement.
{"formula": "V5Ga3", "space_group": "I4/mcm", "property": "plasma frequency and Fermi velocity", "method": {"name": "r²SCAN", "program": "The DFT code and BoltzTraP2 26.3.1", "known_error": "In our tests on 28 metals, its plasma frequencies missed the measured ones by 13% in the median and were mostly too high, most of all in the magnets Fe and FeSn, at 1.7 and 2.6 times the measured."}, "notes": ["BoltzTraP2 interpolated the bands from 1504 irreducible k-points. The sums over the Fermi surface are at 300 K, without spin–orbit coupling. The plasma frequency is Drude's, unscreened. All electrons are taken to have one mean free path λ, which isn't calculated. Correlations that make electrons heavier are left out.", "These are the figures of the magnetic order that is given, and can change much with that order.", "The remaining notes are on the crystal's structure and ground state.", "r²SCAN can give a metal moments that are too large, or that the real one lacks, and can choose the wrong order."], "caution": "Some of these results are doubtful; see the notes after them.", "values": {"plasma_frequency_eV": 0.8, "rms_fermi_velocity_1e5_m_per_s": 1.36, "resistivity_times_mean_free_path_1e-16_ohm_m2": 113, "lowest_plasma_frequency_eV": 0.76, "highest_plasma_frequency_eV": 0.86, "resistivity_times_mean_free_path_along_best_axis_1e-16_ohm_m2": 98.0, "resistivity_times_mean_free_path_along_worst_axis_1e-16_ohm_m2": 122}, "structure": {"cell": {"a": 9.737, "c": 4.762}, "sites": [["V", "4b", 0, 0.5, 0.25], ["V", "16k", 0.0747, 0.2272, 0], ["Ga", "4a", 0, 0, 0.25], ["Ga", "8h", 0.1669, 0.6669, 0]], "relaxed_in": "r²SCAN", "starting_structure": "a calculated one from the Alexandria database"}, "ground_state": {"method": "r²SCAN", "program": "dft", "energy_above_hull_meV_per_atom": 9, "magnetic_order": "antiferromagnetic"}, "notes_on_the_results": {"notes": ["The plasma frequency is 0.76 eV in the ab plane and 0.86 along c, with a root mean square of 0.80. On their own k-mesh, these sums have 0.19 states per eV and atom at the Fermi level.", "The resistivity times λ is 122 × 10⁻¹⁶ Ω m² in the ab plane and 98.0 along c, with a harmonic mean of 113.", "In this method it has few carriers, whose number rests on a slight overlap of the bands, so these figures are only rough.", "The remaining notes are on the crystal's structure and ground state.", "The crystal's relaxation began in space group C2/m with 16 atoms in the primitive cell, and ended within 0.03 Å of the higher symmetry of space group I4/mcm."]}, "run_times": {"this_property": ["r²SCAN single point with band energies, 7 runs (16 atoms, 375 k-points, spin-polarised): from 2.5 min (bands at 188 k-points) to 3.5 min (bands at 501 k-points) on 16 vCPUs (AMD EPYC), summing to 21 min.", "BoltzTraP2, band interpolation and Boltzmann transport, 3 runs (16 atoms, 14 bands): from 6 s (188 irreducible k-points) to 12 s (1,504 irreducible k-points) on 4 vCPUs (AMD EPYC), summing to 26 s.", "Together these used 5.6 vCPU-hours."]}}